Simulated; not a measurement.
{"formula": "IrPt2Zn6", "space_group": "C2/m", "property": "Bader charges", "method": {"name": "r²SCAN, with Bader's analysis of the density", "program": "our DFT code", "known_error": "In our tests on over 100 crystals, our DFT code's and VASP's mean charges of an element differed by 0.01 e in the median, and by about 0.3 e at most, in perchlorates, where our DFT code's match a calculation with all the electrons."}, "notes": ["Sites are numbered by element in the order of the structure's list, and are given only where an element's atoms differ by 0.05 e or more.", "A Bader charge is not an oxidation state: in a salt it's usually smaller, and in an alloy it also counts how the atoms share the space.", "Our own script averages the atoms' charges, and gives any maximum of the density on a bond between two like atoms of a non-metal or metalloid to those atoms.", "Electrons between the atoms, as in an electride, count as an atom's unless the density has a maximum there.", "The values leave out spin–orbit coupling."], "values": {"mean_charges_e": {"Ir": -0.71, "Pt": -0.94, "Zn": 0.43}, "charges_of_unlike_sites_e": {"Zn1": 0.41, "Zn2": 0.3, "Zn3": 0.58}, "mean_basin_volumes_Å3": {"Ir": 18.3, "Pt": 19.4, "Zn": 11.6}}, "structure": {"cell": {"a": 8.055, "b": 3.959, "c": 8.089, "beta": 101.63}, "sites": [["Ir", "2a", 0, 0, 0], ["Pt", "4i", 0.3221, 0, 0.7638], ["Zn", "4i", 0.0032, 0, 0.3231], ["Zn", "4i", 0.3327, 0, 0.4383], ["Zn", "4i", 0.335, 0, 0.1]], "relaxed_in": "r²SCAN", "starting_structure": "a calculated one from the Alexandria database"}, "ground_state": {"method": "r²SCAN", "program": "our DFT code", "energy_above_hull_meV_per_atom": 76, "magnetic_order": "none"}, "run_times": {"this_property": ["Our DFT code, r²SCAN single point with Bader charges (9 atoms, 768 k-points): 21 s on 16 vCPUs (Intel Xeon)."]}}